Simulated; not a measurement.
{"material": "amorphous SiO₂/largely crystalline HfO₂ with an oxide layer of 75% Ga and 25% C", "family": "dipole layers between amorphous silica and largely crystalline hafnia", "design": {"dopant": "C", "codopant": "Ga", "share": 75}, "added_cations_1e14_per_cm2": {"C": 1.81, "Ga": 5.44}, "method": "Learned potentials made this structure. NEP89 quenched the two films, and PET-MAD relaxed them, and then, with every mass set to 25 u, melted the middle of the stack at 5000 K, held it at 3200 K for 4.5 ps, cooled it to 1400 K in 9 ps and then to 100 K, and relaxed it. r²SCAN at 500 eV (PAW, Γ point, dipole correction) then relaxed it for up to 12 steps, towards 0.12 eV/Å. Atoms tagged 0 stayed where the potentials put them, and those tagged 2 moved as one body. The undoped stacks' and crystalline oxides' values were calculated beforehand in the DFT code, with the same PAW files. A threshold shift is the vacuum step of a blank, which is the same stack with a layer of HfO₂, less this stack's. In trials with C alone, no chain of bonds joined the silica to the hafnia in 12 of 16 cells. The shift of such a cell is that of two separate faces with the oxide between them, and not of a bonded gate stack. About half of the carbon was free CO₂.", "check_against_measurements": "This method missed its check: for six elements, differences between mean shifts were 0.32 V off, where 0.25 was allowed and predicting no change gives 0.44. That supports a large change's direction, and not its size. The other quantities are unchecked. No measured shift was compared for C. No measured shift was compared for Ga.", "limits": "There is no silicon channel, gate metal or fixed charge, and the layer was put at the interface by hand. The potentials have no explicit long-range electrostatics. PET-MAD's energies favour large dipoles more than r²SCAN's do, so it probably exaggerates differences between layers. The slab's free faces can set its gap. The melt's height is fixed by an assumed volume for each oxide, which the added thickness mostly repeats.", "note": "This is one small glass. Its step scatters from glass to glass by 0.6 to 1.2 V, depending on the layer, so only the mean of many is a prediction. A state's shares are as the DFT code divides it among the atoms, and another division would give other shares.", "zero_of_the_shifts": "The blank only adds HfO₂ to HfO₂, which should shift nothing, yet its vacuum step lies 0.26 ± 0.05 V from that of the stack with no layer, for an unknown cause. So the zero of these shifts is unsure by about that much, and those from the blank were mostly more negative than the measured ones.", "threshold_shift_of_all_cells_V": {"mean": 0.051, "standard_error": 0.082, "cells": 126, "mean_from_the_stack_with_no_layer": 0.314}, "r2SCAN": {"vacuum_step_hafnia_less_silica_eV": -1.299, "slab_gap_eV": 4.053, "highest_filled_state_shares": {"O": 0.95, "Si": 0.0, "Hf": 0.04, "Ga": 0.0, "C": 0.0}, "lowest_empty_state_shares": {"O": 0.53, "Si": 0.05, "Hf": 0.17, "Ga": 0.24, "C": 0.01}, "threshold_shift_V": -0.345, "largest_force_left_eV_per_angstrom": 0.09, "dopants": {"C": {"effective_coordination_number": 2.66, "oxygen_bond_angstrom": 1.271, "share_of_its_oxygens_on_Si": 0.0, "share_of_its_oxygens_on_Hf": 0.83}, "Ga": {"effective_coordination_number": 3.95, "oxygen_bond_angstrom": 1.858, "share_of_its_oxygens_on_Si": 0.3, "share_of_its_oxygens_on_Hf": 0.7}}, "Si_O_Si_bridges": 45, "oxygens_on_one_Si": 6, "O_O_bonds": 0}, "structure_from_the_learned_potentials": {"cell_angstrom": [10.5, 10.5, 29.0], "elements": "O Si Si O O Si Si O O Si O O Si O O O O O Si O O O O O O O O O Si O O Si O O O Si Si O O O Si O O O Si O O Si O O Si Si Si O Si O O O O Si O O Si Si Si O Si Si O O O O O O Hf O Hf Hf O O O O Hf Hf O Hf O O O O O O Hf Hf O O Hf Hf O O Hf O O Hf Hf O O O O Hf Hf O O Hf O O Hf O O O O O Hf O O Hf O Hf O Hf O O O O Hf O O O Hf O O O O Hf Ga Ga O O O O Ga Ga Ga Ga C C O O O O O O O O O", "tags": "011101000001011010001111010101010000000011110111101000111001010111011001112211222121221112221211221122122221111211211122121212111222221211221121111111111111111111111", "positions_angstrom": [[0.079, 10.281, 7.651], [8.371, 3.424, 11.468], [6.88, 5.818, 10.679], [0.719, 3.542, 9.742], [1.404, 2.57, 7.447], [6.828, 3.335, 9.073], [5.028, 10.358, 7.015], [2.867, 2.865, 5.337], [10.083, 4.404, 7.67], [9.795, 4.608, 6.059], [2.537, 8.238, 8.419], [8.192, 3.0, 9.913], [1.362, 2.436, 5.825], [8.623, 8.781, 12.024], [4.277, 0.452, 10.817], [9.0, 10.304, 5.492], [7.505, 7.206, 10.219], [5.268, 10.115, 8.594], [1.043, 3.939, 8.247], [8.203, 4.44, 5.708], [8.686, 9.208, 9.306], [5.507, 6.101, 11.506], [1.555, 1.412, 11.238], [0.942, 9.245, 10.124], [4.459, 1.349, 6.712], [0.125, 10.295, 12.437], [0.972, 0.906, 5.435], [4.356, 8.258, 10.436], [0.024, 10.211, 6.013], [1.838, 4.216, 11.812], [4.045, 9.175, 6.482], [4.443, 2.071, 10.68], [6.815, 3.069, 7.491], [0.403, 8.743, 5.492], [2.076, 5.134, 7.852], [9.358, 0.05, 8.703], [3.682, 5.298, 8.074], [0.218, 3.483, 5.298], [10.279, 6.094, 5.609], [7.656, 1.917, 5.372], [4.136, 6.702, 10.875], [0.292, 5.827, 12.874], [7.928, 4.992, 11.599], [3.186, 2.797, 9.947], [0.621, 7.326, 6.232], [3.813, 5.674, 9.65], [4.409, 2.747, 12.147], [5.063, 9.703, 10.148], [6.533, 9.625, 10.804], [2.228, 7.192, 6.022], [9.388, 9.59, 13.224], [4.264, 2.882, 6.183], [7.805, 0.562, 6.237], [8.265, 0.832, 7.782], [0.563, 0.147, 10.939], [5.718, 2.392, 9.761], [6.54, 4.915, 9.363], [6.435, 10.212, 6.233], [4.238, 3.925, 7.44], [1.475, 5.842, 11.673], [4.31, 6.599, 7.32], [0.984, 6.615, 10.275], [3.308, 7.849, 7.03], [1.794, 2.943, 10.77], [1.11, 7.884, 9.165], [9.919, 0.83, 9.994], [7.058, 3.302, 5.92], [7.858, 8.724, 10.616], [2.907, 6.589, 11.946], [5.545, 3.432, 5.303], [0.199, 7.421, 7.817], [9.828, 3.149, 12.091], [1.644, 7.263, 19.668], [5.39, 4.862, 14.381], [4.254, 3.774, 22.176], [0.372, 3.777, 23.65], [6.604, 8.952, 19.205], [5.163, 5.378, 19.478], [5.67, 5.529, 21.693], [3.14, 5.524, 21.888], [2.814, 0.273, 23.698], [6.772, 6.813, 19.555], [6.918, 2.023, 23.276], [0.709, 5.575, 19.356], [8.391, 5.525, 21.888], [6.919, 9.023, 23.276], [10.175, 2.982, 17.615], [2.185, 9.724, 19.113], [0.593, 3.849, 15.31], [8.063, 7.273, 23.7], [5.623, 3.777, 23.648], [5.667, 2.027, 21.691], [3.237, 5.956, 16.105], [1.669, 9.022, 23.278], [7.441, 3.17, 17.132], [9.618, 3.9, 20.093], [1.669, 5.523, 23.278], [4.256, 7.274, 22.177], [10.4, 8.432, 17.67], [9.333, 5.623, 18.074], [1.669, 2.023, 23.276], [0.373, 0.277, 23.649], [1.763, 5.429, 17.48], [9.506, 3.774, 22.176], [9.505, 7.276, 22.176], [0.372, 7.279, 23.652], [0.418, 2.028, 21.692], [1.902, 1.646, 17.991], [6.994, 0.401, 19.483], [1.69, 3.448, 16.992], [8.192, 5.485, 19.728], [3.141, 9.023, 21.888], [7.238, 2.654, 12.42], [5.623, 3.536, 16.427], [8.064, 0.273, 23.699], [4.895, 5.256, 17.503], [0.278, 2.234, 19.438], [7.613, 8.425, 17.629], [2.814, 7.271, 23.701], [3.14, 2.026, 21.887], [4.31, 0.791, 20.0], [8.39, 9.025, 21.888], [3.562, 0.484, 18.193], [2.815, 3.773, 23.702], [4.237, 7.057, 20.078], [9.504, 0.275, 22.175], [4.939, 2.039, 17.738], [5.908, 2.056, 19.609], [6.835, 4.047, 19.573], [4.254, 0.275, 22.175], [5.622, 0.278, 23.649], [0.42, 5.529, 21.694], [8.391, 2.025, 21.886], [5.622, 7.277, 23.652], [0.334, 8.954, 19.468], [0.419, 9.027, 21.692], [4.799, 9.198, 18.546], [6.929, 6.534, 14.002], [6.919, 5.523, 23.278], [5.669, 9.027, 21.693], [9.586, 7.132, 20.099], [3.395, 3.835, 15.992], [8.065, 3.773, 23.7], [9.0, 4.19, 16.416], [0.216, 6.953, 14.478], [5.625, 3.316, 13.273], [7.001, 5.188, 15.822], [6.114, 2.31, 14.769], [8.464, 0.215, 13.942], [3.031, 7.767, 17.234], [3.215, 8.166, 19.092], [9.028, 7.464, 17.018], [10.381, 3.987, 13.617], [7.826, 1.854, 14.075], [3.687, 8.537, 16.326], [6.537, 5.643, 14.684], [3.564, 9.792, 16.374], [1.921, 6.558, 14.884], [4.389, 3.681, 20.098], [8.777, 3.369, 14.555], [4.313, 7.84, 15.492], [9.982, 8.578, 14.31], [9.48, 6.23, 15.671], [10.062, 0.338, 19.891], [1.598, 3.783, 19.352]]}, "structure_after_r2SCAN": {"cell_angstrom": [10.5, 10.5, 29.0], "elements": "O Si Si O O Si Si O O Si O O Si O O O O O Si O O O O O O O O O Si O O Si O O O Si Si O O O Si O O O Si O O Si O O Si Si Si O Si O O O O Si O O Si Si Si O Si Si O O O O O O Hf O Hf Hf O O O O Hf Hf O Hf O O O O O O Hf Hf O O Hf Hf O O Hf O O Hf Hf O O O O Hf Hf O O Hf O O Hf O O O O O Hf O O Hf O Hf O Hf O O O O Hf O O O Hf O O O O Hf Ga Ga O O O O Ga Ga Ga Ga C C O O O O O O O O O", "tags": "011101000001011010001111010101010000000011110111101000111001010111011001112211222121221112221211221122122221111211211122121212111222221211221121111111111111111111111", "positions_angstrom": [[0.079, 10.281, 7.651], [8.552, 3.376, 11.4], [6.993, 5.776, 10.682], [0.833, 3.538, 9.748], [1.404, 2.57, 7.447], [6.923, 3.314, 9.069], [5.028, 10.358, 7.015], [2.867, 2.865, 5.337], [10.083, 4.404, 7.67], [9.795, 4.608, 6.059], [2.537, 8.238, 8.419], [8.332, 3.003, 9.835], [1.362, 2.436, 5.825], [8.782, 8.747, 11.982], [4.413, 0.428, 10.873], [9.0, 10.304, 5.492], [7.664, 7.141, 10.221], [5.268, 10.115, 8.594], [1.043, 3.939, 8.247], [8.203, 4.44, 5.708], [8.723, 9.182, 9.27], [5.618, 6.108, 11.479], [1.658, 1.357, 11.137], [0.948, 9.198, 10.116], [4.459, 1.349, 6.712], [0.248, 10.305, 12.424], [0.972, 0.906, 5.435], [4.436, 8.24, 10.387], [0.024, 10.211, 6.013], [2.005, 4.159, 11.789], [4.045, 9.175, 6.482], [4.595, 2.039, 10.706], [6.815, 3.069, 7.491], [0.403, 8.743, 5.492], [2.076, 5.134, 7.852], [9.358, 0.05, 8.703], [3.682, 5.298, 8.074], [0.218, 3.483, 5.298], [10.279, 6.094, 5.609], [7.656, 1.917, 5.372], [4.25, 6.692, 10.838], [0.487, 5.784, 12.808], [8.006, 4.906, 11.597], [3.338, 2.749, 9.955], [0.621, 7.326, 6.232], [3.876, 5.645, 9.643], [4.619, 2.756, 12.151], [5.154, 9.684, 10.149], [6.628, 9.556, 10.785], [2.228, 7.192, 6.022], [9.565, 9.507, 13.203], [4.264, 2.882, 6.183], [7.805, 0.562, 6.237], [8.265, 0.832, 7.782], [0.621, 0.119, 10.905], [5.87, 2.328, 9.778], [6.618, 4.884, 9.371], [6.435, 10.212, 6.233], [4.238, 3.925, 7.44], [1.628, 5.794, 11.601], [4.31, 6.599, 7.32], [1.079, 6.562, 10.23], [3.308, 7.849, 7.03], [1.925, 2.893, 10.728], [1.127, 7.855, 9.153], [9.939, 0.803, 10.005], [7.058, 3.302, 5.92], [7.963, 8.671, 10.609], [3.022, 6.575, 11.898], [5.545, 3.432, 5.303], [0.199, 7.421, 7.817], [10.028, 3.147, 11.973], [2.29, 7.191, 19.464], [5.795, 4.872, 14.267], [4.951, 3.734, 22.003], [1.069, 3.737, 23.477], [7.19, 8.919, 19.062], [5.786, 5.355, 19.295], [6.367, 5.489, 21.52], [3.837, 5.484, 21.715], [3.511, 0.232, 23.526], [7.404, 6.775, 19.375], [7.615, 1.983, 23.103], [1.32, 5.525, 19.138], [9.088, 5.484, 21.715], [7.616, 8.982, 23.103], [10.699, 2.912, 17.463], [2.793, 9.665, 18.939], [1.032, 3.786, 15.13], [8.76, 7.232, 23.527], [6.32, 3.737, 23.475], [6.364, 1.987, 21.518], [3.71, 5.924, 15.844], [2.366, 8.981, 23.105], [7.907, 3.102, 17.012], [10.278, 3.867, 19.927], [2.366, 5.483, 23.106], [4.952, 7.234, 22.004], [10.999, 8.346, 17.499], [9.886, 5.558, 17.927], [2.366, 1.983, 23.103], [1.07, 0.236, 23.476], [2.261, 5.382, 17.244], [10.203, 3.734, 22.003], [10.202, 7.235, 22.003], [1.069, 7.238, 23.479], [1.115, 1.988, 21.52], [2.46, 1.579, 17.807], [7.606, 0.363, 19.312], [2.2, 3.383, 16.795], [8.811, 5.446, 19.605], [3.838, 8.983, 21.715], [7.492, 2.534, 12.362], [6.079, 3.52, 16.319], [8.761, 0.232, 23.526], [5.371, 5.231, 17.348], [0.895, 2.166, 19.254], [8.211, 8.415, 17.492], [3.51, 7.23, 23.528], [3.837, 1.985, 21.714], [4.942, 0.742, 19.827], [9.088, 8.984, 21.715], [4.155, 0.434, 18.032], [3.512, 3.733, 23.529], [4.896, 7.046, 19.906], [10.201, 0.234, 22.002], [5.471, 2.003, 17.596], [6.534, 2.026, 19.417], [7.457, 4.022, 19.4], [4.951, 0.234, 22.002], [6.319, 0.238, 23.476], [1.117, 5.488, 21.521], [9.088, 1.985, 21.713], [6.319, 7.237, 23.479], [0.96, 8.885, 19.288], [1.116, 8.987, 21.519], [5.403, 9.164, 18.362], [7.378, 6.5, 13.866], [7.616, 5.483, 23.105], [6.366, 8.987, 21.52], [10.247, 7.089, 19.926], [3.877, 3.79, 15.78], [8.762, 3.733, 23.528], [9.482, 4.097, 16.303], [0.601, 6.91, 14.367], [5.913, 3.268, 13.218], [7.479, 5.116, 15.654], [6.431, 2.269, 14.694], [8.629, 0.083, 13.962], [3.651, 7.704, 17.042], [3.843, 8.114, 18.9], [9.584, 7.405, 16.891], [10.71, 3.912, 13.489], [8.122, 1.769, 14.026], [4.249, 8.487, 16.109], [6.988, 5.604, 14.545], [4.164, 9.741, 16.195], [2.333, 6.554, 14.704], [5.04, 3.651, 19.927], [9.184, 3.209, 14.479], [4.78, 7.793, 15.202], [10.255, 8.493, 14.228], [9.93, 6.138, 15.556], [10.7, 0.272, 19.739], [2.21, 3.726, 19.096]]}, "run_times": ["melt and quench of 2 cells with the learned potential PET-MAD, 64 runs (165 atoms): 2,053 to 5,381 s each on 4 vCPUs (AMD EPYC, Intel Xeon).", "r²SCAN relaxation, 126 runs (165 atoms): 139 to 1,157 s each on 16 vCPUs (AMD EPYC, Intel Xeon).", "HSE06 single point, 4 runs (165 atoms): 400 to 751 s each on 16 vCPUs (AMD EPYC, Intel Xeon)."]}